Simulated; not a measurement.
{"formula": "AlO(OH)", "space_group": "Pmn2_1", "property": "relaxed structure and ground state", "method": {"name": "r²SCAN+D3", "program": "dft", "in_general": "The crystal is relaxed with density functional theory in a plane-wave PAW code, using r²SCAN+D3, with spin. That is r²SCAN, a meta-GGA functional, with the D3(BJ) correction for dispersion forces. DFT starts from a learned potential's guess (PET-MAD or PET-OMat) where that lies near the starting structure, and from the starting structure too where the guess goes far. A few collinear magnetic orders are tried wherever a moment survives, and the relaxation keeps the starting symmetry unless such an order lowers it. All this is at 0 K, for perfectly ordered crystals, without zero-point energy, spin–orbit coupling or a Hubbard U. D3 adds an attraction between pairs of atoms, whose strength goes by their elements and their numbers of neighbours. It is used with Becke–Johnson damping and without its three-body term. D4 has one, but its pair terms differ too, since they depend on charges and have other fitted numbers. In the binding between layers, chains or molecules, that difference outweighed the triples in about half of 38 crystals that we compared. For some elements the pairs' strength can change abruptly with the number of neighbours, which put steps of up to 75 meV per atom in the energies of their measured crystals as we scaled the cells. Such steps turned up with Cr, Mn, Fe, Co, Ni, Ge, Mo, Tc, Ru, Pd, In, Sn, W, Re, Tl and Pb, though seldom with some of them."}, "values": {"volume_Å3_per_atom": 6.98, "density_g_per_cm3": 3.57, "formation_energy_eV_per_atom": -2.512, "band_gap_eV": 6.99, "least_direct_gap_eV": 6.99, "magnetic_order": "none"}, "structure": {"cell": {"a": 2.825, "b": 4.208, "c": 4.697}, "sites": [["Al", "2a", 0, 0.225, 0], ["O", "2a", 0, 0.0017, 0.342], ["O", "2a", 0, 0.4996, 0.646], ["H", "2a", 0, 0.3039, 0.5173]], "relaxed_in": "r²SCAN+D3", "starting_structure": "a measured one from the Crystallography Open Database", "before_relaxation": {"space_group": "Pmn2_1", "cell": {"a": 2.832, "b": 4.224, "c": 4.712}, "sites": [["Al", "2a", 0, 0.2251, 0], ["O", "2a", 0, 0.0013, 0.344], ["O", "2a", 0, 0.5008, 0.647], ["H", "2a", 0, 0.3002, 0.5166]]}}, "measured": ["Measured at an unlisted temperature: a = 2.832 Å, b = 4.224 Å and c = 4.712 Å (Komatsu et al., Physics and Chemistry of Minerals 38, 727, 2011; COD 1544547). That crystal was made under high pressure. The relaxed volume is 0.9% smaller. In the measured cell, the relaxed fractional coordinates put every atom within 0.02 Å of its measured place."], "notes_on_the_results": {"notes": ["Relaxed AlO(OH): space group Pmn2_1, 8 atoms in the primitive cell, 6.98 Å³ per atom, 3.57 g/cm³", "Neighbours: Al has 6 O (3 at 1.86, 2 at 1.95 and 1 at 2.02 Å) [AlO₆ octahedron, angles 84 to 99°]. O1 has 1 H at 1.52 Å on another atom and 3 Al at 1.86 Å. O2 has 1 H at 1.02 Å and 3 Al (2 at 1.95 and 1 at 2.02 Å). H has 1 O at 1.02 Å, and faces 1 O at 1.52 Å (O–H···O 177°). The shortest Al–Al distance is 2.82 Å.", "Formation energy: −2.512 eV per atom, from fcc Al (space group Fm-3m), O₂ molecules and H₂ molecules.", "Magnetism: no moments survive from a start with parallel spins.", "Band gap (r²SCAN+D3): 6.99 eV, direct, at Γ."]}, "run_times": {"this_calculation": ["r²SCAN+D3 single point, 2 runs (8 atoms): 5 s (144 k-points, spin-polarised) and 6 s (672 k-points) on 4 vCPUs (AMD EPYC).", "r²SCAN+D3 relaxation (8 atoms, 144 k-points, 8 steps): 9 s on 4 vCPUs (AMD EPYC).", "r²SCAN+D3 single point with band energies, 2 runs (8 atoms, 144 k-points): 4 s (bands at 5 k-points) and 8 s (bands at 198 k-points) on 4 vCPUs (AMD EPYC).", "s-dftd3, D3 dispersion energies at several volumes (8 atoms): 1 s on 4 vCPUs (AMD EPYC).", "Together these used 2.2 vCPU-minutes."]}}